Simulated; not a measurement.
{"formula": "K2Fe(SO4)2·2H2O", "space_group": "P-1", "property": "electric field gradients and quadrupole couplings", "method": {"name": "r²SCAN+U (U = 2.5 eV on Fe)", "program": "dft", "known_error": "In our tests on 74 crystals, none a known magnet or with a U, 83 quadrupole couplings lay typically 10% from the measured ones, but small ones can be far off, and in four salts with nearly degenerate d orbitals Fe's Mössbauer splittings were mostly 1.6 to 3 times too large."}, "notes": ["The gradients are for atoms at rest. Vzz is the tensor's principal value of largest size. A coupling is the size of eQVzz/h, for the isotope's tabulated quadrupole moment Q (Stone, IAEA, INDC(NDS)-0833, 2021). A site's number counts its element's sites in the structure's order.", "The gradients are those of the magnetic state, whose order, uneven filling of the orbitals or slight distortion can give a site a gradient or an asymmetry that the structure's symmetry forbids. Where it makes a site's atoms differ, the largest is given. An NQR line leaves out the hyperfine field of that order, which would split it.", "Our tests had no ²H. Where water or a CH₃, NH₃ or NH₄ group turns, a measured coupling is an average, and can be far smaller.", "The remaining notes are on the crystal's structure and ground state.", "In our tests on oxides, the gap in r²SCAN with a U missed measured ones by 0.5 eV on average, and was about as often too wide as too narrow.", "r²SCAN+U can choose the wrong magnetic order, or give one to a crystal that really has none."], "caution": "Some of these results are doubtful; see the notes after them.", "values": {"sites": {"K1": {"Vzz_1e21_V_per_m2": -0.6, "asymmetry": 0.77, "Vzz_axis": "at 88° to its shortest bond (to O)", "isotope": "39K", "quadrupole_coupling_size_MHz": 0.869, "highest_NQR_line_MHz": 0.475}, "K2": {"Vzz_1e21_V_per_m2": -1.34, "asymmetry": 0.78, "Vzz_axis": "at 89° to its shortest bond (to O)", "isotope": "39K", "quadrupole_coupling_size_MHz": 1.95, "highest_NQR_line_MHz": 1.07}, "Fe": {"Vzz_1e21_V_per_m2": 19.0, "asymmetry": 0.41}, "H1": {"Vzz_1e21_V_per_m2": 3.73, "asymmetry": 0.11, "isotope": "2H", "quadrupole_coupling_size_MHz": 0.258, "highest_NQR_line_MHz": 0.201}, "H2": {"Vzz_1e21_V_per_m2": 3.75, "asymmetry": 0.05, "isotope": "2H", "quadrupole_coupling_size_MHz": 0.259, "highest_NQR_line_MHz": 0.197}, "H3": {"Vzz_1e21_V_per_m2": 3.49, "asymmetry": 0.12, "isotope": "2H", "quadrupole_coupling_size_MHz": 0.241, "highest_NQR_line_MHz": 0.188}, "H4": {"Vzz_1e21_V_per_m2": 3.15, "asymmetry": 0.08, "isotope": "2H", "quadrupole_coupling_size_MHz": 0.217, "highest_NQR_line_MHz": 0.168}, "S1": {"Vzz_1e21_V_per_m2": -1.39, "asymmetry": 0.74, "isotope": "33S", "quadrupole_coupling_size_MHz": 2.33, "highest_NQR_line_MHz": 1.27}, "S2": {"Vzz_1e21_V_per_m2": 1.47, "asymmetry": 0.96, "isotope": "33S", "quadrupole_coupling_size_MHz": 2.46, "highest_NQR_line_MHz": 1.41}, "O1": {"Vzz_1e21_V_per_m2": 13.6, "asymmetry": 0.03, "isotope": "17O", "quadrupole_coupling_size_MHz": 8.39, "highest_NQR_line_MHz": 2.52}, "O2": {"Vzz_1e21_V_per_m2": 14.1, "asymmetry": 0.13, "isotope": "17O", "quadrupole_coupling_size_MHz": 8.75, "highest_NQR_line_MHz": 2.62}, "O3": {"Vzz_1e21_V_per_m2": 13.4, "asymmetry": 0.08, "isotope": "17O", "quadrupole_coupling_size_MHz": 8.27, "highest_NQR_line_MHz": 2.48}, "O4": {"Vzz_1e21_V_per_m2": 14.1, "asymmetry": 0.12, "isotope": "17O", "quadrupole_coupling_size_MHz": 8.71, "highest_NQR_line_MHz": 2.6}, "O5": {"Vzz_1e21_V_per_m2": -11.7, "asymmetry": 0.93, "isotope": "17O", "quadrupole_coupling_size_MHz": 7.22, "highest_NQR_line_MHz": 1.93}, "O6": {"Vzz_1e21_V_per_m2": -13.9, "asymmetry": 0.77, "isotope": "17O", "quadrupole_coupling_size_MHz": 8.61, "highest_NQR_line_MHz": 2.37}, "O7": {"Vzz_1e21_V_per_m2": 14.1, "asymmetry": 0.09, "isotope": "17O", "quadrupole_coupling_size_MHz": 8.7, "highest_NQR_line_MHz": 2.61}, "O8": {"Vzz_1e21_V_per_m2": 14.3, "asymmetry": 0.14, "isotope": "17O", "quadrupole_coupling_size_MHz": 8.83, "highest_NQR_line_MHz": 2.64}, "O9": {"Vzz_1e21_V_per_m2": 13.5, "asymmetry": 0.13, "isotope": "17O", "quadrupole_coupling_size_MHz": 8.35, "highest_NQR_line_MHz": 2.5}, "O10": {"Vzz_1e21_V_per_m2": 13.7, "asymmetry": 0.06, "isotope": "17O", "quadrupole_coupling_size_MHz": 8.49, "highest_NQR_line_MHz": 2.55}}}, "structure": {"cell": {"a": 6.493, "b": 7.298, "c": 10.683, "alpha": 72.74, "beta": 73.56, "gamma": 69.41}, "sites": [["K", "2i", 0.2091, 0.2484, 0.1004], ["K", "2i", 0.2643, 0.7386, 0.4237], ["Fe", "2i", 0.2489, 0.0246, 0.7512], ["H", "2i", 0.1561, 0.4245, 0.712], ["H", "2i", 0.2748, 0.6498, 0.857], ["H", "2i", 0.352, 0.3288, 0.7945], ["H", "2i", 0.3656, 0.6774, 0.7023], ["S", "2i", 0.2523, 0.7763, 0.075], ["S", "2i", 0.2706, 0.2265, 0.4165], ["O", "2i", 0.0727, 0.3669, 0.3645], ["O", "2i", 0.0997, 0.8799, 0.184], ["O", "2i", 0.143, 0.6561, 0.0424], ["O", "2i", 0.1967, 0.0991, 0.5475], ["O", "2i", 0.2352, 0.7256, 0.7711], ["O", "2i", 0.2864, 0.31, 0.7292], ["O", "2i", 0.3066, 0.9336, 0.9555], ["O", "2i", 0.4017, 0.0904, 0.3211], ["O", "2i", 0.4158, 0.3338, 0.4295], ["O", "2i", 0.4618, 0.6495, 0.1215]], "relaxed_in": "r²SCAN+U (U = 2.5 eV on Fe)", "starting_structure": "a calculated one from the Materials Project"}, "ground_state": {"method": "r²SCAN+U", "program": "dft", "energy_above_hull_meV_per_atom": 0, "magnetic_order": "antiferromagnetic"}, "notes_on_the_results": {"notes": ["Where the asymmetry is near 1, Vzz's sign and axis say little.", "The remaining notes are on the crystal's structure and ground state.", "The electrons with a U may settle in several states, and this is the lowest that a search found in this cell."]}, "run_times": {"this_property": ["r²SCAN+U single point with electric field gradients (38 atoms, 90 k-points, spin-polarised): 2.5 min on 16 vCPUs (AMD EPYC)."]}}